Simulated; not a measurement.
{"material": "amorphous Hf₀.₇Ti₀.₃O₂ on GaN", "family": "amorphous insulators on GaN and silicon carbide", "design": {"channel": "GaN", "host": "Hf", "guest": "Ti", "share": 0.3, "nitrogen": 0}, "what": "band alignment of amorphous Hf₀.₇Ti₀.₃O₂ on GaN(0001)", "method": "The line-up is the mean of 10 stacks in r²SCAN, and the insulator's edges are the median of 6 vibrating cells in dielectric-dependent PBE0. All were quenched with the learned potential PET-MAD. The channel's edges are HSE06's, with spin–orbit coupling. The code is our DFT code, but for the channel's lattice and spin–orbit shift and the permittivity, which are VASP's. The interfaces are abrupt, with no interlayer. A stack has a gap if r²SCAN gives it over 0.3 eV at its one k-point. The others are averaged in, and the barriers are unsound if they are the majority. The optical permittivity is from r²SCAN in VASP.", "check_against_measurements": {"summary": "Barriers for holes were compared with 18 photoemission values from three groups, mostly of simple oxides on GaN. A change of insulator within one group's values was 0.63 eV off, against 1.03 eV for predicting no change, but among the metal oxides alone it was hardly better than predicting no change. Barriers for electrons failed the same check (1.6 eV off, no better than no change), and oxynitrides, the interface's own dipole and the other properties are unchecked.", "properties": {"barrier for holes": {"bar": "missed, with an error in a change of 0.63 eV, where 0.5 was allowed and predicting no change gives 1.03", "least_change_taken_as_resolved": "0.65 eV"}}, "failed": {"barrier for electrons": "an error in a change of 1.63 eV, against a bar of 0.50 and 1.60 for predicting no change"}}, "known_limit": "Against 12 measured cases on GaN and SiC, ten of this method's conduction edges were within about 0.8 eV, as often high as low. MgO's was about 3 eV too low, and that of an oxide of Al and Ti 1.5 eV too high. So a change in the barrier for electrons between insulators was no better than predicting none.", "caveats": ["By our own rule, a cell is partly crystallised if its cations' strongest Bragg peak is over half a perfect crystal's. Glassy ones have 0.15 to 0.4 of it, and some lie between.", "The hybrid's gaps of these glasses can miss those of real films by about 2 eV either way. Silica's is 9.9 eV against a measured 8.9 (Afanas'ev and Stesmans, 2000), and MgO's barriers on GaN are 2.3 eV for holes and 0.1 for electrons, against a measured 1.2 and 2.8 (Supardan and colleagues, 2019)."], "against_photoemission": "This very pair wasn't compared. In the check's HfO₂ on GaN, the barrier for holes is 0.31 eV above the median of 2 series of measurements (whose values span 1.3 eV). This design may miss by another amount.", "percent_of_stacks_with_a_gap": 100.0, "channel_gap_ev": 3.154, "values": {"electron_barrier_ev": 1.182, "hole_barrier_ev": 0.955, "insulator_gap_ev": 5.291, "density_g_cm3": 7.44, "optical_permittivity": 4.368}, "standard_errors_of_sampling": {"electron_barrier_ev": 0.119, "hole_barrier_ev": 0.101, "insulator_gap_ev": 0.133, "density_g_cm3": 0.106, "optical_permittivity": 0.06}, "partly_crystallised_but_counted_with_the_rest": {"stacks": "0 of 10", "cells_of_the_glass": "0 of 6"}, "definitions": "The barrier for holes is the channel's valence edge less the insulator's, and that for electrons is the insulator's conduction edge less the channel's. By our own rule, the glass's valence edge passes over one filled level for every 20 anions, which in oxides usually puts it 0.2 to 0.7 eV under the highest, and with nitrogen can put it further. Its conduction edge passes over up to as many empty levels that are spread over fewer than ten atoms.", "run_times": ["r²SCAN and HSE06 on the channel's crystal in our DFT code (4 atoms): 11 s on 16 vCPUs (Intel Xeon).", "melt, quench and vibrations of the glass with PET-MAD, 6 runs (99 atoms): 1,071 to 1,687 s each on 4 vCPUs (AMD EPYC, Intel Xeon).", "r²SCAN relaxation of the glass in our DFT code, 6 runs (99 atoms): 210 to 593 s each on 16 vCPUs (AMD EPYC).", "levels of the glass in our DFT code, once with HSE06 and twice with dielectric-dependent PBE0, 6 runs (99 atoms): 359 to 707 s each on 16 vCPUs (AMD EPYC, Intel Xeon).", "melt and quench of the insulator on the channel with PET-MAD, 10 runs (285 atoms): 760 to 2,083 s each on 16 vCPUs (AMD EPYC, Intel Xeon).", "r²SCAN relaxation of the stack in our DFT code, 10 runs (375 atoms): 418 to 1,786 s each on 16 vCPUs (AMD EPYC, Intel Xeon)."]}